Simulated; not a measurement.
{"formula": "La6FeCoIn2", "space_group": "I4mm", "property": "relaxed structure and formation energy", "method": {"name": "r²SCAN", "program": "dft", "known_error": "On alloys and other crystals with few anions or none in our tests, it missed measured formation enthalpies by 0.05 eV per atom and volumes by 1.5% on average. Its competing phases and elements may have used any of our builds. Put on one zero, their energies agreed within 0.13 meV per atom in nine of ten, but about one magnetic run in fifty ended in another state."}, "notes": ["A learned potential took the relaxation's first steps, and DFT finished it. No distortion of lower symmetry was looked for, except any that an order of spins or orbitals brings, so the crystal may be unstable against one.", "The hull is built from a list of measured and predicted phases of these elements, in the same method. Most of those were relaxed by a learned potential and then loosely by DFT, which in a few left the potential's cell as it was.", "In our tests the cohesive energies of 22 transition metals missed by 0.4 eV per atom on average, and a compound carries its elements' errors in proportion.", "The states at the Fermi level are averaged over about 0.1 eV.", "A label such as La1 counts that element's sites, in the structure's order.", "Our list of phases has no other structure of this formula, so none was compared.", "r²SCAN puts the magnetic metals Cr, Fe and Co too low in energy beside many of their compounds, so one that has been made can seem unstable, most of all where that element is among its competing phases. In our tests, the formation energies of CoSb, Co₂P, Zr₂Co, HfCo₂, FeGe, FeSi and Cr₃Si lay about 0.1 to 0.2 eV per atom above measured ones, but those of Pt's alloys with Cr or Fe (CrPt₃, FePt, FePt₃ and Fe₃Pt) lay about as far below."], "values": {"formation_energy_eV_per_atom": -0.236, "energy_above_hull_meV_per_atom": 121, "cohesive_energy_eV_per_atom": 4.01, "band_gap_eV": 0.0, "states_at_fermi_level_per_eV_per_atom": 0.96, "unenhanced_sommerfeld_coefficient_mJ_per_K2_per_mol_of_atoms": 2.26, "density_g_per_cm3": 6.63, "volume_Å3_per_atom": 29.49, "magnetic_order": "none", "dimensions_of_bonding": 3, "is_polar": true, "nearest_neighbours_Å": {"La–Fe": 2.35, "La–Co": 2.6, "La–In": 3.71}, "neighbours": {"La1": "1 Fe at 2.35 Å, 1 Co at 2.73 Å (Fe–La–Co 180°), 8 La (4 at 3.68 and 4 at 3.79 Å) and 4 In at 3.74 Å", "La2": "1 Co at 2.60 Å, 1 Fe at 2.85 Å (Co–La–Fe 180°), 8 La at 3.73 Å and 4 In at 3.74 Å", "La3": "1 Fe at 2.65 Å, 1 Co at 2.66 Å (Fe–La–Co 175°), 8 La at 3.68 to 3.79 Å and 4 In (2 at 3.71 and 2 at 3.75 Å)", "Fe": "6 La (1 at 2.35, 4 at 2.65 and 1 at 2.85 Å) [octahedron, uneven bonds, angles 85 to 95°]", "Co": "6 La (1 at 2.60, 4 at 2.66 and 1 at 2.73 Å) [octahedron]", "In": "12 La (4 at 3.71, 4 at 3.74 and 4 at 3.75 Å) [cuboctahedron]"}, "lowest_mixture_of_other_formulas": [{"formula": "La3In", "space_group": "P6_3/mmc", "share_of_atoms": 0.8, "formation_energy_eV_per_atom": -0.392, "structure_is_by_analogy": true}, {"formula": "FeCo", "space_group": "Pm-3m", "share_of_atoms": 0.2, "formation_energy_eV_per_atom": -0.219, "structure_is_by_analogy": true}], "energy_above_that_mixture_meV_per_atom": 121}, "structure": {"cell": {"a": 7.485, "c": 10.526}, "sites": [["La", "2a", 0, 0, 0.006], ["La", "2a", 0, 0, 0.5], ["La", "8c", 0.2491, 0.2491, 0.2493], ["Fe", "2a", 0, 0, 0.2288], ["Co", "2a", 0, 0, 0.7468], ["In", "4b", 0, 0.5, 0.4968]], "relaxed_in": "r²SCAN", "before_relaxation": {"source": "a calculated one from the Alexandria database", "space_group": "I4mm", "cell": {"a": 7.489, "c": 10.641}, "sites": [["La", "2a", 0, 0, 0], ["La", "2a", 0, 0, 0.4971], ["La", "8c", 0.2485, 0.2485, 0.2477], ["Fe", "2a", 0, 0, 0.236], ["Co", "2a", 0, 0, 0.7488], ["In", "4b", 0, 0.5, 0.4966]]}}, "notes_on_the_results": {"notes": ["The formation energy is relative to double hcp La, ferromagnetic bcc Fe, ferromagnetic fcc Co (lower in r²SCAN than its usual form) and tetragonal In.", "The La₃In in the mixture lies 6 meV per atom below a measured form, which is in space group Pm-3m (COD 1538828).", "No lower state came from starting with parallel or opposed spins."]}, "run_times": {"relaxation_and_ground_state": ["The learned potential PET-OMat, first guess at the structure, which DFT may not use (10 atoms): 7 s on 4 vCPUs (Intel Xeon).", "r²SCAN single point, 28 runs (10 atoms): from 12 s (5×5×5 k-mesh, light settings) to 70 s (128 k-points, spin-polarised, light settings) on 4 vCPUs (AMD EPYC), summing to 16 min.", "r²SCAN single point, 7 runs (spin-polarised, light settings): from 25 s to 55 s (both of those: 20 atoms, 64 k-points) on 16 vCPUs, summing to 4.9 min.", "r²SCAN relaxation (10 atoms, 5×5×5 k-mesh, 6 steps): 21 s on 16 vCPUs (Intel Xeon).", "r²SCAN single point with band energies (10 atoms, 144 k-points, bands at 94 k-points): 25 s on 16 vCPUs (AMD EPYC).", "Together these used 2.6 vCPU-hours."]}}